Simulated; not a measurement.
{"formula": "Mg7Sn2Bi2", "space_group": "Cmmm", "property": "infrared spectrum", "method": {"name": "r²SCAN, from the harmonic vibrations at Γ and the Born charges", "program": "dft", "known_error": "In our tests of r²SCAN on 200 measured infrared and Raman lines of 41 crystals, half of the frequencies were within 1.6% and nine in ten within 7%, soft ones worst, but no intensity was compared with a measurement."}, "notes": ["By symmetry, the optical modes are 4Ag + 3B1g + 4B2g + 4B3g, seen in Raman spectra alone; 4B1u + 5B2u + 5B3u, seen in infrared spectra alone; and Au, seen in neither.", "Only a few kinds of bond are examined in naming a mode's motion, so it may also stretch others.", "The lines are at their harmonic, transverse frequencies, and a negative one is imaginary. Stability away from Γ wasn't calculated. Intensities are areas, averaged over directions and for a mole of the formula as it's written. A relative one has the largest as 100, and is null where symmetry forbids the line. Brackets give the direction of the field that is absorbed. Only the main shares of the kinetic energy are given.", "The remaining notes are on the crystal's structure and ground state.", "Without spin–orbit coupling, the gap in r²SCAN of a compound of Pb, Bi or Po can be far wider than the real one, as it is in PbTe and Bi₂Te₃."], "caution": "Some of these results are doubtful; see the notes after them.", "structure": {"cell": {"a": 9.383, "b": 9.742, "c": 6.851}, "sites": [["Mg", "2a", 0, 0, 0], ["Mg", "4l", 0, 0.5, 0.2725], ["Mg", "8m", 0.25, 0.25, 0.2442], ["Sn", "4i", 0, 0.2777, 0], ["Bi", "4h", 0.2241, 0, 0.5]], "relaxed_in": "r²SCAN", "starting_structure": "a calculated one from the Alexandria database"}, "values": {"infrared_active_lines": 14, "strongest_line_cm-1": null}, "ground_state": {"method": "r²SCAN", "program": "dft", "energy_above_hull_meV_per_atom": 63, "magnetic_order": "none"}, "notes_on_the_results": {"notes": ["In r²SCAN the gap is only 0.09 eV, under our limit of 0.1 eV, below which the response to a field may not be converged. So the spectrum's numbers are only as calculated, and the instability is unsure too. None but the number of lines counts as a value.", "The second strongest line, at 198 cm⁻¹, is 98% as strong as the strongest, so a small error could make them change places.", "The Born charges, as means over directions and each element's atoms, are 1.89 for Mg, −3.51 for Sn and −3.11 for Bi. A line's dipole needn't follow from the mean Born charges, since their principal values run from 1.03 to 2.64 for Mg and from −4.16 to −1.63 for Bi.", "An imaginary frequency means that in r²SCAN the crystal would distort along that vibration. Moving the atoms along the vibration at 92i cm⁻¹ would lower the space group to Cmm2.", "The highest longitudinal wave lies at 353 cm⁻¹.", "Spin–orbit coupling closes the gap in r²SCAN, so these values, which leave it out, may be far off."]}, "run_times": {"this_property": ["r²SCAN DFPT Γ-point phonons, permittivity and Born charges with their ground state (11 atoms, 128 k-points, 768-point k-mesh for the field's response in a reduced basis): 25 min on 16 vCPUs (Intel Xeon)."]}}